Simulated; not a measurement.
{"formula": "Sr2PdCu3Ga4", "space_group": "P-4m2", "property": "optical response and colour of a metal", "method": {"name": "r²SCAN", "program": "dft", "known_error": "In our tests on 21 metals, its reflectance near 633 nm missed the measured one by 4 percentage points in the median, but by 19 to 28 in copper, TiN and AuAl₂, and in an earlier test by 38 in VN."}, "notes": ["The spectrum is that of independent particles, without local fields or spin–orbit coupling. The free electrons' damping isn't calculated, but taken as 0.1 eV. The transitions between bands are smeared by 0.1 eV, and their lifetimes, which would smooth peaks and dips, are left out.", "A reflectance is a flat surface's at normal incidence, and the colour is that of its mirror reflection in daylight. They and ε are means over polarisations. The film is free-standing and has that mean ε, and the sunlight is AM1.5G. The sphere is far smaller than the wavelength, and a value for a range is a mean over photon energy.", "r²SCAN puts the filled d bands of Cu too high, so any transitions from them begin too low, in a true metal by some tenths of an eV.", "The lowest plasmon is taken as the first energy at which ε₁ rises through zero with an ε₂ under 2, or under 5 if that zero is sharp. The strongest peak of energy loss can lie far higher. Over 8 eV ε₁ often grazes zero, so the plasmon can be many eV wide, and another zero could have counted. Its energy hasn't been tested against measurement."], "values": {"unscreened_plasma_energy_of_free_electrons_eV": 5.41, "least_unscreened_plasma_energy_over_polarisations_eV": 4.11, "polarisation_of_plasmon_and_onset": "across c", "lowest_plasmon_eV": 12.62, "interband_onset_eV": null, "reflectance_percent": {"450 nm": 64, "550 nm": 74, "633 nm": 77, "650 nm": 77}, "permittivity_at_633_nm": {"ε1": -17, "ε2": 12}, "interband_ε2": {"0.5 eV": 73, "0.75 eV": 52, "1 eV": 40, "1.25 eV": 26, "1.5 eV": 23, "2 eV": 11, "3 eV": 4.7, "5 eV": 6.2}, "plasmonic_quality_−ε1/ε2_at_633_nm": 1.4, "colour_CIELAB": {"L*": 89, "a*": 0, "b*": 8, "C*": 8}, "sunlight_absorbed_by_an_opaque_piece_percent": 27, "daylight_through_a_10_nm_film_percent": 36, "width_of_hyperbolic_range_eV": 0.0, "absorption_of_a_small_sphere_in_water_um2_per_um3": {"400 to 700 nm": 29, "700 to 1350 nm": 3.6}, "mean_interband_ε2_from_800_to_2500_nm": 40}, "structure": {"cell": {"a": 4.287, "c": 10.358}, "sites": [["Sr", "2g", 0, 0.5, 0.2513], ["Pd", "1a", 0, 0, 0], ["Cu", "1b", 0.5, 0.5, 0], ["Cu", "2g", 0, 0.5, 0.6285], ["Ga", "1c", 0.5, 0.5, 0.5], ["Ga", "1d", 0, 0, 0.5], ["Ga", "2g", 0, 0.5, 0.8756]], "relaxed_in": "r²SCAN", "starting_structure": "a calculated one from the Alexandria database"}, "ground_state": {"method": "r²SCAN", "program": "dft", "energy_above_hull_meV_per_atom": 51, "magnetic_order": "none"}, "notes_on_the_results": {"notes": ["The free electrons' plasma energy is 5.41 eV (6.0 across c and 4.1 along c). The plasmon is given for light polarised across c, where the crystal conducts best. With the transitions between bands, the lowest plasmon lies at 12.62 eV, where that polarisation's ε₁ rises through zero and ε₂, with the free electrons' part, is 0.78.", "Up to 8 eV, the mean ε₂ of the transitions between bands has a local peak of 6.3 at 4.5 eV. For light polarised across c, the ε₂ of the transitions between bands is already over 1 at 0.3 eV, the lowest energy that is looked at, so no onset is given. A clear window, in which it stays under 1 just above the plasmon, is looked for only where the plasmon lies under 5 eV.", "Between 0.5 and 5 eV, a small sphere of it in water absorbs with its most prominent peak at 3.44 eV, where its cross-section for each volume is 69 μm² per μm³ and ε is −2.9 + 4.5i for the polarisation that absorbs most. The sphere's plasmon needs ε₁ near −3.5 and a small ε₂.", "From 3.39 eV to 4.65 eV, ε₁ is negative for one polarisation and positive for another. But to count as hyperbolic it has to be larger in size than ε₂ in both, and no such range is 0.05 eV wide. Within that stretch it comes nearest at 3.65 eV, where ε is −1.9 + 4.6i across c and 1.7 + 4.2i along c."]}, "run_times": {"this_property": ["r²SCAN single point with independent-particle optics (10 atoms, 294 k-points, 147-point k-mesh for the optics, 149 bands, k·p interpolation between the k-points): 1.9 min on 4 vCPUs (AMD EPYC)."]}}